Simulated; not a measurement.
{"formula": "NaLiHfO3", "space_group": "C2/c", "property": "relaxed structure and formation energy", "method": {"name": "r²SCAN", "program": "dft", "known_error": "On oxides and halides in our tests, it missed measured formation enthalpies by 0.07 eV per atom and volumes by 1% on average. Its competing phases and elements may have used any of our builds. Put on one zero, their energies agreed within 0.13 meV per atom in nine of ten, but about one magnetic run in fifty ended in another state."}, "notes": ["A learned potential took the relaxation's first steps, and DFT finished it. No distortion of lower symmetry was looked for, except any that an order of spins or orbitals brings, so the crystal may be unstable against one.", "The values with spin–orbit coupling rest on a further run, with no atom moved. All the others leave it out.", "The hull is built from a list of measured and predicted phases of these elements, in the same method. Most of those were relaxed by a learned potential and then loosely by DFT, which in a few left the potential's cell as it was.", "In our tests the cohesive energies of 22 transition metals missed by 0.4 eV per atom on average, and a compound carries its elements' errors in proportion.", "A label such as O1 counts that element's sites, in the structure's order.", "The formation energy is relative to bcc Na, bcc Li, hcp Hf and O₂ molecules.", "Our list of phases has no other structure of this formula, so none was compared.", "The gap in r²SCAN is typically 20 to 30% too narrow, by our tests."], "structure": {"cell": {"a": 5.786, "b": 9.263, "c": 5.565, "beta": 116.14}, "sites": [["Na", "4e", 0, 0.2416, 0.25], ["Li", "4e", 0, 0.9244, 0.25], ["Hf", "4e", 0, 0.5892, 0.25], ["O", "4c", 0.25, 0.25, 0], ["O", "8f", 0.2182, 0.4368, 0.5348]], "relaxed_in": "r²SCAN", "before_relaxation": {"source": "a calculated one, made by putting other elements into a structure from the Materials Project or the Crystallography Open Database and relaxing it with the learned potential PET-OMat", "space_group": "C2/c", "cell": {"a": 5.917, "b": 9.307, "c": 5.626, "beta": 117.24}, "sites": [["Na", "4e", 0, 0.2409, 0.25], ["Li", "4e", 0, 0.9235, 0.25], ["Hf", "4e", 0, 0.5885, 0.25], ["O", "4c", 0.25, 0.25, 0], ["O", "8f", 0.2157, 0.438, 0.5409]]}}, "values": {"formation_energy_eV_per_atom": -2.905, "energy_above_hull_meV_per_atom": 22, "cohesive_energy_eV_per_atom": 5.83, "band_gap_eV": 5.06, "gap_is_direct": false, "least_direct_gap_eV": 5.19, "density_g_per_cm3": 6.36, "volume_Å3_per_atom": 11.16, "magnetic_order": "none", "formation_energy_with_spin_orbit_eV_per_atom": -2.904, "band_gap_with_spin_orbit_eV": 5.03, "least_direct_gap_with_spin_orbit_eV": 5.18, "dimensions_of_bonding": 3, "is_polar": false, "nearest_neighbours_Å": {"Li–O": 2.01, "Hf–O": 2.08, "Na–O": 2.26}, "neighbours": {"Na": "6 O (2 at 2.26, 2 at 2.37 and 2 at 2.41 Å) [NaO₆ octahedron, angles 81 to 101°]", "Li": "6 O (2 at 2.01, 2 at 2.21 and 2 at 2.73 Å) [LiO₆ octahedron, uneven bonds, angles 78 to 100°]", "Hf": "6 O (2 at 2.08, 2 at 2.10 and 2 at 2.11 Å) [HfO₆ octahedron, angles 79 to 97°]", "O1": "2 Hf at 2.11 Å, 2 Li at 2.21 Å and 2 Na at 2.41 Å", "O2": "2 Li at 2.01 and 2.73 Å, 2 Hf at 2.08 and 2.10 Å and 2 Na at 2.26 and 2.37 Å"}, "shortest_distances_of_other_pairs_Å": {"Na–Li": 2.94, "Li–Hf": 3.01, "Na–Na": 3.01, "Li–Li": 3.12, "Na–Hf": 3.19, "Hf–Hf": 3.24}, "lowest_mixture_of_other_formulas": [{"formula": "Li2HfO3", "space_group": "C2/c", "share_of_atoms": 0.5, "formation_energy_eV_per_atom": -3.007, "structure_is_from": "the Materials Project"}, {"formula": "Na2HfO3", "space_group": "C2/c", "share_of_atoms": 0.5, "formation_energy_eV_per_atom": -2.848, "structure_is_by_analogy": true}], "energy_above_that_mixture_meV_per_atom": 22}, "notes_on_the_results": {"notes": ["Through its 6 O, Na shares edges with 2 Na, 5 Li and 5 Hf, and corners with 2 Na (Na–O–Na 180°), 2 Li and 2 Hf. Through its 6 O, Li shares edges with 5 Na, 2 Li and 5 Hf, and corners with 2 Na, 2 Li (Li–O–Li 180°) and 2 Hf. Through its 6 O, Hf shares edges with 5 Na, 5 Li and 2 Hf, and corners with 2 Na, 2 Li and 2 Hf (Hf–O–Hf 180°).", "No moments survive from a start with parallel spins.", "The band gap is indirect, from Γ to the zone-boundary point k = (0, 1, 0). The least direct gap lies at the zone-boundary point k = (0, 1, 0). Here k is in the reciprocal axes of the conventional cell."]}, "run_times": {"relaxation_and_ground_state": ["The learned potential PET-MAD, first guess at the structure, which DFT may not use (12 atoms): 10 s on 4 vCPUs (Intel Xeon).", "r²SCAN single point, 2 runs (12 atoms): 4 s (42 k-points) and 11 s (64 k-points, spin-polarised) on 4 vCPUs.", "r²SCAN single point (12 atoms, 294 k-points): 3 s on one H100 GPU.", "r²SCAN relaxation (12 atoms, 64 k-points, 6 steps): 7 s on 4 vCPUs (Intel Xeon 6975P-C).", "r²SCAN single point with band energies, 2 runs (12 atoms, 64 k-points): 7 s (bands at 10 k-points) and 14 s (bands at 130 k-points) on 4 vCPUs.", "r²SCAN+SOC single point with band energies (12 atoms, 42 k-points, bands at 11 k-points): 62 s on 4 vCPUs (AMD EPYC 7R43).", "Together these used 7.7 vCPU-minutes and 3 s of an H100."]}}